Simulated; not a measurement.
{"formula": "Rb3MnH5", "space_group": "I4/mcm", "property": "Bader charges", "method": {"name": "r²SCAN, with Bader's analysis of the density", "program": "our DFT code", "known_error": "In our tests on over 100 crystals, our DFT code's and VASP's mean charges of an element differed by 0.01 e in the median, and by about 0.3 e at most, in perchlorates, where our DFT code's match a calculation with all the electrons."}, "notes": ["Sites are numbered by element in the order of the structure's list, and are given only where an element's atoms differ by 0.05 e or more.", "A Bader charge is not an oxidation state: in a salt it's usually smaller, and in an alloy it also counts how the atoms share the space.", "Our own script averages the atoms' charges, and gives any maximum of the density on a bond between two like atoms of a non-metal or metalloid to those atoms.", "The remaining notes are on the crystal's structure and ground state.", "r²SCAN can choose the wrong magnetic order, or give one to a crystal that really has none."], "caution": "The crystal's structure or ground state is in some doubt; see the notes after the results.", "structure": {"cell": {"a": 7.91, "c": 12.045}, "sites": [["Rb", "4a", 0, 0, 0.25], ["Rb", "8h", 0.1814, 0.6814, 0], ["Mn", "4b", 0, 0.5, 0.25], ["H", "4c", 0, 0, 0], ["H", "16l", 0.125, 0.625, 0.3393]], "relaxed_in": "r²SCAN", "starting_structure": "a calculated one from the Materials Project"}, "values": {"mean_charges_e": {"Rb": 0.79, "Mn": 0.98, "H": -0.67}, "charges_of_unlike_sites_e": {"H1": -0.77, "H2": -0.65}, "mean_basin_volumes_Å3": {"Rb": 29.7, "Mn": 18.4, "H": 16.2}}, "ground_state": {"method": "r²SCAN", "program": "our DFT code", "energy_above_hull_meV_per_atom": 0, "magnetic_order": "antiferromagnetic"}, "notes_on_the_results": {"notes": ["The remaining notes are on the crystal's structure and ground state.", "Without a U, the gap in r²SCAN of a compound with moments on an open d shell can be several times too narrow."]}, "run_times": {"this_property": ["Our DFT code, r²SCAN single point with Bader charges (18 atoms, 5×5×5 k-mesh, spin-polarised): 18 s on 16 vCPUs (AMD EPYC)."]}}